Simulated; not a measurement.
{"film": "amorphous In–Ga–Zn oxide (In:Ga:Zn = 3:1:2)", "defect": "two H in an oxygen vacancy", "method": "Plane-wave PAW DFT in VASP 6.6.1, with the potentials In_d, Ga_d_GW, Zn, O and H, at 450 eV, in a periodic amorphous cell of about 72 metal atoms, made self-consistent at the one k-point (¼, ¼, ¼). Each run begins with a rough one in PBEsol, which in a charged cell gives a BRMIX warning, as it starts from neutral atoms. Every run is a single point at a structure that r²SCAN relaxed in our DFT code, in a cell that a learned potential had quenched. A defect's structure is a minimum from a search about one site. It needn't be the lowest there, nor its charge the stable one. The cell has one defect for about 100 O, and a uniform background cancels any charge. Its O are matched to the perfect film's by the least movement, which also names any vacant site, and a distance from the defect is from the nearest of that site and its H. r²SCAN and LAK are meta-GGAs, and HSE06 is a screened hybrid. A shift is a core electron's binding energy, as XPS sees it, less its element's mean in the perfect cell. An initial-state shift has no hole, and is that of the depth of r²SCAN's 1s level, for the metals too. A shift with the hole comes from the cost in total energy of taking an electron from one atom's O 1s, In 3d, Ga 2p or Zn 2p shell and out of the cell, while the valence electrons relax, without spin, and the atoms and the other core electrons are held. That cost less the 1s level's depth is set against its mean over eight O, or two atoms of that metal, drawn at random from the perfect cell, and the difference is added to the initial-state shift. A defect's cell is aligned with the perfect one on the levels of the half of the atoms that lie furthest from the defect. The atoms described are any hydroxyl's O, the nearest metal to any H on metal and, where electrons are trapped, the nearby metal or pair of metals whose spheres gain most s electrons in r²SCAN. Beside an H, those must also match the metals that hold the electrons in our DFT code. If that leaves no O or no metal, the most changed one is added, which is that within 4 Å whose 1s level the defect moves most, up or down. In, Ga and Zn count as bonded to O within 2.65, 2.35 and 2.5 Å, and to H within 2.45, 2.2 and 2.25, and H to O within 1.3.", "film's_making": "The film is modelled by 7 cubic, periodic and stoichiometric cells of 168 atoms, with no surface and no hydrogen of their own. A learned potential cooled each from a melt, at 10 K/ps from 1,900 to 700 K, at no pressure. 1 more of this film's cells was dropped for beginning to crystallise. r²SCAN relaxed the cells to zero pressure, though a cube keeps a shear stress of about 1 GPa, and aged them: it put a vacancy (neutral, and +2) or a proton at each O, or a hydride beside each metal atom, relaxed, undid that and relaxed again, and kept any form that was over 0.04 eV lower with no O–O or metal–metal bond. A wider search can still find lower ones. A sputtered or ALD film isn't made so, and its structure may differ.", "known_errors": "An initial-state shift can have the wrong sign beside a defect: in our first 450 or so defects, r²SCAN's hole added 0.4 to 1.0 eV at a hydroxyl, and took 0.3 to 1.0 eV from a metal with trapped electrons, 0.2 ± 0.1 from a hydride's metal and 0.1 ± 0.2 from an O beside a vacancy. Beside a charged defect that was alone, with no free carriers, the shifts would be roughly 0.2 eV higher for each positive charge and lower for each negative one, which can be 100% of them, and that isn't added. The few drawn atoms leave the zero of the shifts with a hole unsure by about 0.04 eV, or 8% of a shift of 0.5 eV. In five defects' cells, a cutoff of 600 eV or four k-points moved r²SCAN's shifts by at most 0.01 eV, or 2% of their mean size. Between gases, such shifts were within about 5% of those of PySCF with all electrons, though each metal had only two or three gases. No larger cell was tried, and no second code has repeated a film.", "lab_check": "Against hydroxyls' measured O 1s shifts in eight crystalline hydroxides and oxyhydroxides, r²SCAN's were 14% (0.16 eV) off on average, mostly too small, which passes our bar of 25%. LAK's and HSE06's were 12% off. In amorphous InGaZnO₄, ZnGa₂O₄ and ZnAl₂O₄, seven separations of O 1s from a metal's line, less the same in that metal's own oxide, were 92% (0.23 eV) off in r²SCAN, which misses that bar, though the sources themselves scatter by 0.1 to 0.3 eV. The shifts of metal–metal bonds in GaSe and InSe had the right sign and were 33% too small, but are too few for a test. No shift at a vacancy or a hydride was checked.", "series": "XPS shifts: pairs of H in oxygen vacancies in amorphous In–Ga–Zn oxide (In:Ga:Zn = 3:1:2)", "cell": {"name": "cell 7, site 103", "atoms_with_no_defect": "In36 Ga12 Zn24 O96", "side_Å": 12.89, "film's_density_g/cm³": 6.19}, "charge": "0", "hydrogen_is": "two H on metals", "metals_about_the_vacant_site_in_the_perfect_film": "In4", "atoms_within_4_Å_of_the_defect_or_described_below,_by_their_numbers_in_this_cell,_xyz_in_Å": "the vacant site: -0.31 -0.28 -0.10; H 167: 0.00 0.00 0.00; H 168: -1.86 0.29 2.40; In 5: -3.45 -0.46 2.72; In 27: -0.76 0.98 -1.68; In 8: -1.02 1.64 3.77; In 24: 1.28 0.44 1.66; In 29: 1.25 -1.72 -0.84; O 102: -2.33 2.74 2.61; In 10: -2.35 -1.76 -0.38; O 87: 0.45 -0.68 -2.50; O 139: 0.41 0.11 3.61; Zn 60: -0.48 -1.77 3.17; O 96: 1.35 -1.84 1.29; O 143: -2.04 1.86 -0.22; O 78: -1.72 -2.36 1.64; O 73: 2.37 1.46 0.10; O 113: -2.45 -1.79 4.16; O 80: -0.69 -2.94 -0.87; O 99: -3.79 -0.41 0.46; O 115: -2.26 -0.67 -2.23; Ga 46: -1.32 2.96 1.08; O 112: 0.28 2.38 1.88; O 109: -2.10 0.77 5.47; O 136: -4.66 0.93 3.69; O 81: 0.19 3.05 -1.38; Ga 45: -3.81 1.36 -0.16; Zn 50: 2.04 2.44 -1.59; O 133: 3.37 -0.97 -0.72; O 150: -4.67 -2.19 2.33; In 31: -4.36 3.14 2.99; In 17: -1.03 -1.95 -3.51; O 128: -4.83 2.35 0.98; In 23: -3.12 -3.43 3.00; In 28: -1.23 -1.35 5.99", "atoms": [{"line": "O 1s of atom 87", "is": "the most changed O within 4 Å", "neighbours_(and_how_many_O_each_metal_has)": "Zn at 2.02 Å (5 O), In at 2.11 Å (5 O), In at 2.19 Å (5 O), In at 2.21 Å (5 O)", "from_the_defect_Å": 2.55, "in_the_perfect_film": "Zn at 1.93 Å (5 O), In at 2.12 Å (5 O), In at 2.14 Å (6 O), In at 2.36 Å (6 O)", "moved_from_there_Å": 0.19, "initial-state_shift_in_r²SCAN_eV": 0.29, "of_which_the_change_from_the_perfect_film_eV": 0.54, "shift_with_the_hole_eV": {"r²SCAN": 0.14, "LAK": 0.13, "HSE06": 0.16}}, {"line": "In 3d of atom 27", "is": "the nearest metal to an H on metal", "neighbours": "O at 2.08, 2.13, 2.21, 2.30 and 2.30 Å; H at 2.09 Å; nearest metal Zn at 3.16 Å", "from_the_defect_Å": 2.07, "in_the_perfect_film": "O at 2.08, 2.10, 2.16, 2.31, 2.33 and 2.36 Å; nearest metal Zn at 3.19 Å", "moved_from_there_Å": 0.07, "initial-state_shift_in_r²SCAN_eV": 0.6, "of_which_the_change_from_the_perfect_film_eV": 0.5, "shift_with_the_hole_eV": {"r²SCAN": 0.42, "LAK": 0.45, "HSE06": 0.44}}, {"line": "In 3d of atom 5", "is": "the nearest metal to an H on metal", "neighbours": "O at 2.08, 2.16, 2.20 and 2.29 Å; H at 1.79 Å; nearest metal In at 3.01 Å", "from_the_defect_Å": 1.79, "in_the_perfect_film": "O at 2.12, 2.17, 2.19, 2.26 and 2.34 Å; nearest metal In at 3.04 Å", "moved_from_there_Å": 0.27, "initial-state_shift_in_r²SCAN_eV": 0.38, "of_which_the_change_from_the_perfect_film_eV": -0.28, "shift_with_the_hole_eV": {"r²SCAN": 0.2, "LAK": 0.21, "HSE06": 0.19}}], "other_atoms_within_4_Å": {"columns": "the atom (and its neighbours), its distance from the defect in Å, its initial-state shift in r²SCAN, and the change in that from the perfect film, in eV", "rows": ["In 8 (5 O and 1 H, was 5 O) 2.10 -0.27 -0.27", "In 24 (5 O and 1 H, was 6 O) 2.14 0.35 0.29", "In 29 (5 O and 1 H, was 6 O) 2.25 0.44 0.46", "O 102 (In2Ga) 2.51 -0.41 -0.38", "In 10 (5 O, was 6 O) 2.54 0.53 0.52", "O 139 (In2Zn2, was In3Zn) 2.58 0.03 0.13", "Zn 60 (4 O, was 5 O) 2.60 0.33 0.49", "O 96 (In2Ga) 2.62 0.47 0.42", "O 143 (InGa2) 2.75 0.48 0.36", "O 78 (In3Zn) 2.75 0.19 0.34", "O 73 (InGaZn) 2.78 -0.23 0.05", "O 113 (In3Zn) 2.79 -0.20 0.00", "O 80 (In4) 2.79 0.22 0.39", "O 99 (In2GaZn) 2.83 0.68 0.01", "O 115 (In3Zn) 2.92 0.44 0.35", "Ga 46 (4 O) 3.03 -0.04 -0.06", "O 112 (In2GaZn) 3.04 0.20 -0.07", "O 109 (In4) 3.12 0.34 -0.06", "O 136 (In3Zn) 3.16 0.29 0.07", "O 81 (In3Zn) 3.36 -0.14 0.24", "Ga 45 (4 O) 3.39 -0.05 0.15", "Zn 50 (4 O) 3.55 -0.31 0.06", "O 133 (In2Ga2) 3.58 0.60 0.11", "O 150 (In2Zn2) 3.75 0.25 0.30", "In 31 (6 O) 3.84 -0.52 -0.04", "In 17 (5 O) 3.86 0.17 0.18", "O 128 (InGa2) 3.89 0.21 0.09", "In 23 (5 O) 3.97 0.53 0.13", "In 28 (6 O, was 5 O) 3.99 0.14 -0.06"]}, "initial-state_shifts_in_r²SCAN_of_the_cell's_95_O": {"mean_change_from_the_perfect_film_of_the_18_within_4_Å_eV": 0.16, "greatest_eV": {"here": 0.72, "at_the_same_sites_in_the_perfect_film": 0.93}, "number_over_+0.8_eV": {"here": 0, "at_the_same_sites_in_the_perfect_film": 1}}, "mean_seconds_for_one_hole_on_16_vCPUs,_with_the_last_two_starting_from_r²SCAN's_orbitals": {"the start in PBEsol": 274, "r²SCAN": 470, "LAK": 594, "HSE06": 2847}, "run_times": ["r²SCAN ground state, with core levels and field gradients, in VASP, 2 runs (168 to 169 atoms): 652 to 721 s each on 16 vCPUs (AMD EPYC).", "single points with a core hole in r²SCAN, then LAK, then HSE06, in VASP, 3 runs (169 atoms): 3,447 to 4,613 s each on 16 vCPUs (AMD EPYC, Intel Xeon).", "LAK ground state, with core levels and field gradients, in VASP (169 atoms): 1,083 s on 16 vCPUs (AMD EPYC).", "HSE06 ground state, with core levels and field gradients, in VASP (169 atoms): 4,408 s on 16 vCPUs (AMD EPYC)."]}